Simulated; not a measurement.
{"formula": "Ga2SbP", "space_group": "I-42d", "property": "point defect", "of": {"defect": "P on Ga's site"}, "method": {"name": "HSE06 supercell at one k-point, with the atoms held where r²SCAN left them after a search in PBEsol, and corrected for its size", "program": "VASP 6.6.1, with our DFT code for the band gap and the permittivities, and pydefect 0.10.1 for the correction"}, "notes": ["Only the nearest neighbours are listed, so longer bonds may be left out.", "The remaining notes are on the crystal's structure and ground state.", "The gap in r²SCAN is typically 20 to 30% too narrow, by our tests.", "With spin–orbit coupling a gap in r²SCAN is usually too narrow, so it needn't be nearer the real one than the gap without."], "caution": "Some of these results are doubtful; see the notes after them.", "structure": {"cell": {"a": 5.795, "c": 11.494}, "sites": [["Ga", "8d", 0.2872, 0.25, 0.125], ["Sb", "4a", 0, 0, 0], ["P", "4b", 0, 0, 0.5]], "relaxed_in": "r²SCAN", "starting_structure": "a calculated one from the Alexandria database"}, "values": {"host_band_gap_eV": 1.6, "stable_charges": [2, 1, 0, -1, -2], "transition_levels": [{"charges": "+2/+1", "above_valence_band_eV": 0.56, "below_conduction_band_eV": 1.04}, {"charges": "+1/0", "above_valence_band_eV": 0.79, "below_conduction_band_eV": 0.81}, {"charges": "0/-1", "above_valence_band_eV": 1.42, "below_conduction_band_eV": 0.18}, {"charges": "-1/-2", "above_valence_band_eV": 1.48, "below_conduction_band_eV": 0.12}]}, "ground_state": {"method": "r²SCAN", "program": "our DFT code", "energy_above_hull_meV_per_atom": 37, "magnetic_order": "none"}, "notes_on_the_results": {"notes": ["Charges from +2 to −2 were calculated, in a supercell of 48 atoms whose images lie 10.8 Å apart. There, at one mean-value k-point, away from Γ, VASP relaxed 21 defect structures with PBEsol, and then, with r²SCAN, the best at each charge that the defect held. A relaxation stops, often at its first step in the second functional, once it is predicted to gain under 4 meV more in the first or 8 meV in the second, and that gain is counted. One that runs out of steps may have up to 50 meV left. The size correction (after Kumagai and Oba) uses a static permittivity of 14.0.", "VASP then ran HSE06 on five of the defect's structures and on the perfect cell, with the atoms held. Those are the states that were stable in r²SCAN or might become so, and the hybrid hasn't tested any other charge. The valence-band top is the perfect cell's highest level, moved by r²SCAN's step from its k-point to the true top, and the gap of 1.6 eV is HSE06's by our DFT code. These values leave out spin–orbit coupling, which narrows the ground state's gap by 0.10 eV.", "As the Fermi level rises through the gap, the defect's charge goes from +2 to +1, then 0, then −1, then −2. (+2/+1) lies 0.56 eV above the valence-band top and 1.04 eV below the conduction-band bottom. (+1/0) lies 0.79 eV above the valence-band top and 0.81 eV below the conduction-band bottom. (0/−1) lies 1.42 eV above the valence-band top and 0.18 eV below the conduction-band bottom. (−1/−2) lies 1.48 eV above the valence-band top and 0.12 eV below the conduction-band bottom.", "Counting from the valence-band top, the study from r²SCAN's energies, in the same gap, has (+2/+1) at 0.41 eV; (+1/0) at 0.76 eV; (0/−1) at 1.26 eV; (−1/−2) at 1.37 eV.", "At a charge of +2, it has 2 P at 2.27 Å and 2 Sb at 2.61 Å, where Ga had 2 P at 2.38 Å and 2 Sb at 2.63 Å. At a charge of +1, with one unpaired electron and 71% of the atoms' spin on three P and one Sb, it has 2 P at 2.34 to 2.44 Å and 2 Sb at 2.64 Å, where Ga had 2 P at 2.38 Å and 2 Sb at 2.63 Å. At a charge of 0, it has 2 P at 2.25 Å and 1 Sb at 2.58 Å, where Ga had 2 P at 2.38 Å and 2 Sb at 2.63 Å (of which 1 Sb is now 3.62 Å away), and lies 1.2 Å off the site. At a charge of −1, with one unpaired electron and 53% of the atoms' spin on one P and one Sb, it has 2 P at 2.21 Å and 1 Sb at 2.78 Å, where Ga had 2 P at 2.38 Å and 2 Sb at 2.63 Å (of which 1 Sb is now 3.67 Å away), and lies 1.3 Å off the site. At a charge of −2, it has 2 P at 2.17 Å, where Ga had 2 P at 2.38 Å and 2 Sb at 2.63 Å (of which 2 Sb are now 3.09 to 3.80 Å away), and lies 1.5 Å off the site.", "That near the conduction-band bottom, and at so high a charge, (−1/−2) may not lie in the gap at all, given the error of the correction for the cell's size.", "The charges +1 and −1 are stable by 0.11 eV at most, which is within this method's error, so they may not all be stable."], "on_the_method": {"known_error": "This sort of defect wasn't checked systematically, but donors' levels deeper than 0.1 eV were 0.3 eV from measured ones on average, and anion vacancies' 0.5 eV."}}, "run_times": {"this_property": ["Our DFT code, r²SCAN single point (8 atoms, 75 k-points): 10 s on 4 vCPUs (Intel Xeon Platinum 8259CL).", "Our DFT code, HSE06 single point with band energies (8 atoms, 75 k-points, bands at 3 k-points): 62 s on 16 vCPUs (Intel Xeon).", "Our DFT code, r²SCAN single point with band energies (8 atoms, 5×5×5 k-mesh, bands at 4 k-points): 13 s on 4 vCPUs (Intel Xeon Platinum 8259CL).", "Our DFT code, r²SCAN DFPT Γ-point phonons, permittivity and Born charges with their ground state (8 atoms, 147 k-points, 9×9×9 k-mesh for the density and further k-points of its own for the field's response): 66 s on 16 vCPUs (AMD EPYC).", "pydefect, finite-size charge corrections, 24 runs: 2 to 3 s each on 4 vCPUs, summing to 52 s.", "Its runs, timed or not, include those on the perfect crystal, and the semilocal search for the defect's structures."]}}